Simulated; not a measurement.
{"formula": "C18H38Cl4CrO4Zn2", "space_group": "P-1", "property": "electric field gradients and quadrupole couplings", "method": {"name": "r²SCAN+rVV10", "program": "dft", "known_error": "In our tests on 74 crystals, none a known magnet or with a U, 83 quadrupole couplings lay typically 10% from the measured ones, but small ones can be far off, and in four salts with nearly degenerate d orbitals Fe's Mössbauer splittings were mostly 1.6 to 3 times too large."}, "notes": ["The gradients are for atoms at rest. Vzz is the tensor's principal value of largest size. A coupling is the size of eQVzz/h, for the isotope's tabulated quadrupole moment Q (Stone, IAEA, INDC(NDS)-0833, 2021). A site's number counts its element's sites in the structure's order.", "The gradients are those of the magnetic state, whose order, uneven filling of the orbitals or slight distortion can give a site a gradient or an asymmetry that the structure's symmetry forbids. Where it makes a site's atoms differ, the largest is given. An NQR line leaves out the hyperfine field of that order, which would split it.", "Our tests had no ²H. Where water or a CH₃, NH₃ or NH₄ group turns, a measured coupling is an average, and can be far smaller.", "The remaining notes are on the crystal's structure and ground state.", "Without a U, the gap in r²SCAN+rVV10 of a compound with moments on an open d shell can be several times too narrow.", "r²SCAN+rVV10 can choose the wrong magnetic order, or give one to a crystal that really has none."], "caution": "Some of these results are doubtful; see the notes after them.", "structure": {"cell": {"a": 7.568, "b": 8.896, "c": 10.517, "alpha": 68.45, "beta": 70.27, "gamma": 77.24}, "sites": [["Cr", "1a", 0, 0, 0], ["Zn", "2i", 0.1277, 0.9234, 0.303], ["H", "2i", 0.0226, 0.5976, 0.2239], ["H", "2i", 0.053, 0.6286, 0.0401], ["H", "2i", 0.0325, 0.7656, 0.5721], ["H", "2i", 0.1015, 0.6297, 0.4711], ["H", "2i", 0.1554, 0.3158, 0.1704], ["H", "2i", 0.1828, 0.5929, 0.756], ["H", "2i", 0.2732, 0.718, 0.4918], ["H", "2i", 0.2566, 0.4562, 0.9044], ["H", "2i", 0.2665, 0.0522, 0.4837], ["H", "2i", 0.2569, 0.3448, 0.3963], ["H", "2i", 0.2878, 0.1779, 0.6821], ["H", "2i", 0.3728, 0.439, 0.6049], ["H", "2i", 0.3535, 0.2305, 0.0574], ["H", "2i", 0.3957, 0.4773, 0.1415], ["H", "2i", 0.4138, 0.1102, 0.8128], ["H", "2i", 0.4251, 0.6891, 0.8677], ["H", "2i", 0.5027, 0.0301, 0.3727], ["H", "2i", 0.5102, 0.3758, 0.7259], ["H", "2i", 0.5026, 0.2944, 0.3802], ["C", "2i", 0.0498, 0.3688, 0.8588], ["C", "2i", 0.1321, 0.7413, 0.477], ["C", "2i", 0.2152, 0.4648, 0.8119], ["C", "2i", 0.2999, 0.2553, 0.1586], ["C", "2i", 0.3146, 0.2059, 0.7663], ["C", "2i", 0.3706, 0.378, 0.7163], ["C", "2i", 0.3659, 0.1041, 0.3805], ["C", "2i", 0.3876, 0.2817, 0.3455], ["C", "2i", 0.4273, 0.3455, 0.183], ["O", "2i", 0.1379, 0.2031, 0.8797], ["O", "2i", 0.2941, 0.0992, 0.2702], ["Cl", "2i", 0.1158, 0.8978, 0.7703], ["Cl", "2i", 0.2772, 0.8682, 0.0825]], "relaxed_in": "r²SCAN+rVV10", "starting_structure": "a measured one from the Crystallography Open Database"}, "values": {"sites": {"Cr": {"Vzz_1e21_V_per_m2": -6.17, "asymmetry": 1.0, "isotope": "53Cr", "quadrupole_coupling_size_MHz": 22.4, "highest_NQR_line_MHz": 12.9}, "Zn": {"Vzz_1e21_V_per_m2": -12.9, "asymmetry": 0.09, "isotope": "67Zn", "quadrupole_coupling_size_MHz": 38.2, "highest_NQR_line_MHz": 11.4}, "H1": {"Vzz_1e21_V_per_m2": 2.63, "asymmetry": 0.07, "isotope": "2H", "quadrupole_coupling_size_MHz": 0.181, "highest_NQR_line_MHz": 0.139}, "H2": {"Vzz_1e21_V_per_m2": 2.72, "asymmetry": 0.07, "isotope": "2H", "quadrupole_coupling_size_MHz": 0.188, "highest_NQR_line_MHz": 0.144}, "H3": {"Vzz_1e21_V_per_m2": 2.92, "asymmetry": 0.05, "isotope": "2H", "quadrupole_coupling_size_MHz": 0.202, "highest_NQR_line_MHz": 0.154}, "H4": {"Vzz_1e21_V_per_m2": 2.91, "asymmetry": 0.06, "isotope": "2H", "quadrupole_coupling_size_MHz": 0.201, "highest_NQR_line_MHz": 0.154}, "H5": {"Vzz_1e21_V_per_m2": 2.67, "asymmetry": 0.07, "isotope": "2H", "quadrupole_coupling_size_MHz": 0.184, "highest_NQR_line_MHz": 0.142}, "H6": {"Vzz_1e21_V_per_m2": 2.73, "asymmetry": 0.02, "isotope": "2H", "quadrupole_coupling_size_MHz": 0.189, "highest_NQR_line_MHz": 0.143}, "H7": {"Vzz_1e21_V_per_m2": 2.93, "asymmetry": 0.05, "isotope": "2H", "quadrupole_coupling_size_MHz": 0.202, "highest_NQR_line_MHz": 0.154}, "H8": {"Vzz_1e21_V_per_m2": 2.81, "asymmetry": 0.02, "isotope": "2H", "quadrupole_coupling_size_MHz": 0.194, "highest_NQR_line_MHz": 0.146}, "H9": {"Vzz_1e21_V_per_m2": 2.65, "asymmetry": 0.08, "isotope": "2H", "quadrupole_coupling_size_MHz": 0.183, "highest_NQR_line_MHz": 0.141}, "H10": {"Vzz_1e21_V_per_m2": 2.74, "asymmetry": 0.01, "isotope": "2H", "quadrupole_coupling_size_MHz": 0.189, "highest_NQR_line_MHz": 0.143}, "H11": {"Vzz_1e21_V_per_m2": 2.69, "asymmetry": 0.08, "isotope": "2H", "quadrupole_coupling_size_MHz": 0.186, "highest_NQR_line_MHz": 0.143}, "H12": {"Vzz_1e21_V_per_m2": 2.76, "asymmetry": 0.02, "isotope": "2H", "quadrupole_coupling_size_MHz": 0.191, "highest_NQR_line_MHz": 0.144}, "H13": {"Vzz_1e21_V_per_m2": 2.7, "asymmetry": 0.08, "isotope": "2H", "quadrupole_coupling_size_MHz": 0.187, "highest_NQR_line_MHz": 0.144}, "H14": {"Vzz_1e21_V_per_m2": 2.75, "asymmetry": 0.01, "isotope": "2H", "quadrupole_coupling_size_MHz": 0.19, "highest_NQR_line_MHz": 0.143}, "H15": {"Vzz_1e21_V_per_m2": 2.66, "asymmetry": 0.07, "isotope": "2H", "quadrupole_coupling_size_MHz": 0.184, "highest_NQR_line_MHz": 0.141}, "H16": {"Vzz_1e21_V_per_m2": 2.71, "asymmetry": 0.0, "isotope": "2H", "quadrupole_coupling_size_MHz": 0.187, "highest_NQR_line_MHz": 0.141}, "H17": {"Vzz_1e21_V_per_m2": 2.68, "asymmetry": 0.08, "isotope": "2H", "quadrupole_coupling_size_MHz": 0.185, "highest_NQR_line_MHz": 0.143}, "H18": {"Vzz_1e21_V_per_m2": 2.77, "asymmetry": 0.01, "isotope": "2H", "quadrupole_coupling_size_MHz": 0.192, "highest_NQR_line_MHz": 0.144}, "H19": {"Vzz_1e21_V_per_m2": 2.8, "asymmetry": 0.01, "isotope": "2H", "quadrupole_coupling_size_MHz": 0.193, "highest_NQR_line_MHz": 0.145}, "C1": {"Vzz_1e21_V_per_m2": 4.79, "asymmetry": 0.07}, "C2": {"Vzz_1e21_V_per_m2": -1.13, "asymmetry": 0.22}, "C3": {"Vzz_1e21_V_per_m2": -0.96, "asymmetry": 0.97}, "C4": {"Vzz_1e21_V_per_m2": 4.73, "asymmetry": 0.12}, "C5": {"Vzz_1e21_V_per_m2": 5.08, "asymmetry": 0.17}, "C6": {"Vzz_1e21_V_per_m2": 1.0, "asymmetry": 0.86}, "C7": {"Vzz_1e21_V_per_m2": 4.83, "asymmetry": 0.16}, "C8": {"Vzz_1e21_V_per_m2": 0.73, "asymmetry": 0.9}, "C9": {"Vzz_1e21_V_per_m2": 0.84, "asymmetry": 0.97}, "O1": {"Vzz_1e21_V_per_m2": -19.4, "asymmetry": 0.67, "isotope": "17O", "quadrupole_coupling_size_MHz": 12.0, "highest_NQR_line_MHz": 3.35}, "O2": {"Vzz_1e21_V_per_m2": -19.6, "asymmetry": 0.74, "isotope": "17O", "quadrupole_coupling_size_MHz": 12.2, "highest_NQR_line_MHz": 3.35}, "Cl1": {"Vzz_1e21_V_per_m2": 7.79, "asymmetry": 0.68, "Vzz_axis": "towards a neighbouring Zn", "isotope": "35Cl", "quadrupole_coupling_size_MHz": 15.4, "highest_NQR_line_MHz": 8.27}, "Cl2": {"Vzz_1e21_V_per_m2": -7.73, "asymmetry": 0.25, "Vzz_axis": "at 89° to its shortest bond (to Zn)", "isotope": "35Cl", "quadrupole_coupling_size_MHz": 15.3, "highest_NQR_line_MHz": 7.71}}}, "ground_state": {"method": "r²SCAN+rVV10", "program": "dft", "energy_above_hull_meV_per_atom": 153, "magnetic_order": "ferromagnetic", "kind_of_order_is_decided_in_this_method": false}, "notes_on_the_results": {"notes": ["By Löwdin's projections, Cl1's p orbital along the axis of Vzz holds 1.83 electrons, and the two across it 1.92 each on average; Cl2's p orbital along the axis of Vzz holds 1.95 electrons, and the two across it 1.84 each on average. These counts move charge from anions to cations, so they compare only between sites with like neighbours, and to about 0.03 electron. In our tests an imbalance of under 0.2 electron followed the gradient poorly.", "Where the asymmetry is near 1, Vzz's sign and axis say little.", "The remaining notes are on the crystal's structure and ground state.", "Its volume ends 7% smaller than in the measured structure from which it began. The calculation leaves out thermal and zero-point expansion.", "The magnetic order is undecided, since the lowest states are too close to rank with confidence. The spins lie 7.6 Å or more apart and hardly couple, so they would be paramagnetic at all but the lowest temperatures."]}, "run_times": {"this_property": ["r²SCAN+rVV10 single point with electric field gradients (67 atoms, 90 k-points, spin-polarised): 80 s on 16 vCPUs (AMD EPYC).", "r²SCAN+rVV10 single point (67 atoms, 90 k-points, spin-polarised): 2.0 min on 16 vCPUs (AMD EPYC).", "Together these used 54 vCPU-minutes."]}}